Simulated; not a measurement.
{"formula": "InNpBr4", "space_group": "C2/c", "property": "Bader charges", "method": {"name": "r²SCAN+U (U = 1 eV on Np), with Bader's analysis of the density", "program": "our DFT code", "known_error": "In our tests on over 100 crystals, our DFT code's and VASP's mean charges of an element differed by 0.01 e in the median, and by about 0.3 e at most, in perchlorates, where our DFT code's match a calculation with all the electrons."}, "notes": ["A Bader charge is not an oxidation state: in a salt it's usually smaller, and in an alloy it also counts how the atoms share the space.", "Our own script averages the atoms' charges, and gives any maximum of the density on a bond between two like atoms of a non-metal or metalloid to those atoms.", "The values leave out spin–orbit coupling.", "The remaining notes are on the crystal's structure and ground state.", "The ground state's moments on neptunium are the spins alone, without the orbital moments that spin–orbit coupling brings. The real moments on neptunium, and their order, may be quite different, or they may vanish.", "r²SCAN+U can choose the wrong magnetic order, or give one to a crystal that really has none."], "caution": "The crystal's structure or ground state is in some doubt; see the notes after the results.", "structure": {"cell": {"a": 10.001, "b": 15.486, "c": 7.352, "beta": 126.91}, "sites": [["In", "4e", 0, 0.1514, 0.25], ["Np", "4e", 0, 0.5855, 0.25], ["Br", "8f", 0.1594, 0.2845, 0.6672], ["Br", "8f", 0.223, 0.4634, 0.2305]], "relaxed_in": "r²SCAN+U (U = 1 eV on Np)", "starting_structure": "a calculated one from the Alexandria database"}, "values": {"mean_charges_e": {"In": 0.77, "Np": 2.0, "Br": -0.69}, "mean_basin_volumes_Å3": {"In": 32.7, "Np": 22.9, "Br": 40.5}}, "ground_state": {"method": "r²SCAN+U", "program": "our DFT code", "energy_above_hull_meV_per_atom": 47, "magnetic_order": "antiferromagnetic", "kind_of_order_is_decided_in_this_method": false}, "notes_on_the_results": {"notes": ["The basins leave out 4% of the cell, where the density is under 0.001 electrons per bohr³.", "The remaining notes are on the crystal's structure and ground state.", "The magnetic order is undecided, since the lowest states are too close to rank with confidence.", "The gap depends on the order: in r²SCAN+U and on the same k-points, another state, with a net moment of 4.0 μB per formula unit, has a gap that is 0.11 eV narrower."]}, "run_times": {"this_property": ["Our DFT code, r²SCAN+U single point with Bader charges (12 atoms, 90 k-points, spin-polarised): 23 s on 16 vCPUs (AMD EPYC)."]}}